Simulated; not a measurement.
{"series": "Ions by the loss of Br from HfBrX, in the gas", "what_changes": "the ligand X", "about": "These values are gathered from the members' own records, and the series may have further members that aren't given here. A pair of members is compared in the methods that have both. The methods disagree on it if two put it in opposite orders, each by more than any stated margin, and it's otherwise too close to tell if one is within that margin. Signs are counted likewise. A percentage is null where the mean size is within the margin. Agreement between methods doesn't show that they're right.", "quantities": [{"quantity": "the threshold at 0 K of dissociative attachment, with the electron on what is lost, in eV", "methods_and_checks": ["A threshold is the least energy that an electron has to bring for the parts at rest, with no barrier or resonance calculated, and a negative one means that the step gives out energy. Single points in PySCF, in a triple-zeta basis with diffuse functions (quadruple zeta for CCSD(T)), on ωB97X-D3(BJ) structures, with a shared spin–orbit shift and, unless the value is vertical, zero-point energy. A member may never have been made. Each ion has the lowest form that any start reached. Other isomers weren't searched for, and may lie lower. Thresholds of attachment aren't checked against measurements."], "members": [{"member": "e⁻ + HfCpBr → HfCp + Br⁻ (X = Cp)", "note": "The methods disagree on the spin of HfCpBr: the triplet is lower in r²SCAN-D4, by up to 0.04 eV. The relaxed HfCpBr is taken as the singlet in every method. In ωB97M-V, HfCpBr is a mixture of spins (⟨S²⟩ is 0.48, against 0.00 for a pure singlet), and no energy is corrected for that. Its own record has more doubts.", "ωB97M-V": 1.52, "PBE0-D3(BJ)": 1.56, "r²SCAN-D4": 1.6, "B2GP-PLYP-D3(BJ)": 1.65, "CCSD(T)": 1.39}, {"member": "e⁻ + HfClBr → HfCl + Br⁻ (X = Cl)", "note": "In ωB97M-V, HfClBr is a mixture of spins (⟨S²⟩ is 0.17, against 0.00 for a pure singlet), and no energy is corrected for that. In the reference determinant of B2GP-PLYP-D3(BJ), HfCl is a mixture of spins (⟨S²⟩ is 0.90, against 0.75 for a pure doublet), which makes B2GP-PLYP-D3(BJ) less sure.", "ωB97M-V": 1.26, "PBE0-D3(BJ)": 1.32, "r²SCAN-D4": 1.41, "B2GP-PLYP-D3(BJ)": 1.37, "CCSD(T)": 1.2}, {"member": "e⁻ + HfBr2 → HfBr + Br⁻ (X = Br)", "note": "In ωB97M-V, HfBr2 is a mixture of spins (⟨S²⟩ is 0.19, against 0.00 for a pure singlet), and no energy is corrected for that. In the reference determinant of B2GP-PLYP-D3(BJ), HfBr is a mixture of spins (⟨S²⟩ is 0.94, against 0.75 for a pure doublet), which makes B2GP-PLYP-D3(BJ) less sure.", "ωB97M-V": 1.3, "PBE0-D3(BJ)": 1.36, "r²SCAN-D4": 1.45, "B2GP-PLYP-D3(BJ)": 1.41, "CCSD(T)": 1.24}, {"member": "e⁻ + HfBr(NMe2) → Hf(NMe2) + Br⁻ (X = NMe2, dimethylamido)", "ωB97M-V": 1.23, "PBE0-D3(BJ)": 1.29, "r²SCAN-D4": 1.34, "B2GP-PLYP-D3(BJ)": 1.41, "CCSD(T)": 1.31}], "agreement": {"margin": 0.05, "all methods": {"on_each_member's_sign": {"agree": 4, "disagree": 0}, "on_each_pair's_order": {"agree": 3, "disagree": 2, "too_close_to_tell": 1}}, "PBE0-D3(BJ) against ωB97M-V": {"on_each_member's_sign": {"agree": 4, "disagree": 0}, "on_each_pair's_order": {"agree": 4, "disagree": 0, "too_close_to_tell": 2}, "mean_difference": 0.055, "mean_absolute_difference_as_percent_of_the_mean_size": 4.1, "mean_absolute_difference_in_changes_between_members_as_percent_of_their_mean_size": 6.6}, "r²SCAN-D4 against ωB97M-V": {"on_each_member's_sign": {"agree": 4, "disagree": 0}, "on_each_pair's_order": {"agree": 4, "disagree": 0, "too_close_to_tell": 2}, "mean_difference": 0.122, "mean_absolute_difference_as_percent_of_the_mean_size": 9.2, "mean_absolute_difference_in_changes_between_members_as_percent_of_their_mean_size": 27.5}, "B2GP-PLYP-D3(BJ) against ωB97M-V": {"on_each_member's_sign": {"agree": 4, "disagree": 0}, "on_each_pair's_order": {"agree": 3, "disagree": 0, "too_close_to_tell": 3}, "mean_difference": 0.132, "mean_absolute_difference_as_percent_of_the_mean_size": 10.0, "mean_absolute_difference_in_changes_between_members_as_percent_of_their_mean_size": 25.3}, "CCSD(T) against ωB97M-V": {"on_each_member's_sign": {"agree": 4, "disagree": 0}, "on_each_pair's_order": {"agree": 3, "disagree": 1, "too_close_to_tell": 2}, "mean_difference": -0.0425, "mean_absolute_difference_as_percent_of_the_mean_size": 6.2, "mean_absolute_difference_in_changes_between_members_as_percent_of_their_mean_size": 69.2}}}, {"quantity": "the threshold at 0 K of dissociative ionisation, in eV", "methods_and_checks": ["A threshold is the least energy that an electron has to bring for the parts at rest, with no barrier or resonance calculated, and a negative one means that the step gives out energy. Single points in PySCF, in a triple-zeta basis with diffuse functions (quadruple zeta for CCSD(T)), on ωB97X-D3(BJ) structures, with a shared spin–orbit shift and, unless the value is vertical, zero-point energy. A member may never have been made. Each ion has the lowest form that any start reached. Other isomers weren't searched for, and may lie lower. The check that follows covers only the members that are marked as within it. On 16 measured thresholds of dissociative ionisation (of halomethanes, three hydrides and three carbonyls), ωB97M-V is off by a mean of 0.25 eV (2.1%), which passes the limit of 3% that was set beforehand, as do its trends."], "members": [{"member": "e⁻ + HfCpBr → HfCp⁺ + Br + 2 e⁻ (X = Cp)", "note": "The methods disagree on the spin of HfCpBr: the triplet is lower in r²SCAN-D4, by up to 0.04 eV. The relaxed HfCpBr is taken as the singlet in every method. The methods disagree on the spin of HfCp⁺: the triplet is lower in PBE0-D3(BJ) and r²SCAN-D4, by up to 0.08 eV. The relaxed HfCp⁺ is taken as the singlet in every method. Its own record has more doubts.", "ωB97M-V": 10.72, "PBE0-D3(BJ)": 10.72, "r²SCAN-D4": 10.83, "B2GP-PLYP-D3(BJ)": 10.82, "CCSD(T)": 10.81}, {"member": "e⁻ + HfClBr → HfCl⁺ + Br + 2 e⁻ (X = Cl)", "note": "In ωB97M-V, HfClBr is a mixture of spins (⟨S²⟩ is 0.17, against 0.00 for a pure singlet), and no energy is corrected for that. In ωB97M-V, HfCl⁺ is a mixture of spins (⟨S²⟩ is 0.39, against 0.00 for a pure singlet), and no energy is corrected for that.", "ωB97M-V": 11.47, "PBE0-D3(BJ)": 11.51, "r²SCAN-D4": 11.57, "B2GP-PLYP-D3(BJ)": 11.57, "CCSD(T)": 11.53}, {"member": "e⁻ + HfBr2 → HfBr⁺ + Br + 2 e⁻ (X = Br)", "note": "In ωB97M-V, HfBr2 is a mixture of spins (⟨S²⟩ is 0.19, against 0.00 for a pure singlet), and no energy is corrected for that. In ωB97M-V, HfBr⁺ is a mixture of spins (⟨S²⟩ is 0.40, against 0.00 for a pure singlet), and no energy is corrected for that.", "ωB97M-V": 11.45, "PBE0-D3(BJ)": 11.46, "r²SCAN-D4": 11.53, "B2GP-PLYP-D3(BJ)": 11.53, "CCSD(T)": 11.51}, {"member": "e⁻ + HfBr(NMe2) → Hf(NMe2)⁺ + Br + 2 e⁻ (X = NMe2, dimethylamido)", "note": "In the reference determinant of CCSD(T), Hf(NMe2)⁺ is a mixture of spins (⟨S²⟩ is 0.42, against 0.00 for a pure singlet), which makes CCSD(T) less sure.", "ωB97M-V": 10.35, "PBE0-D3(BJ)": 10.45, "r²SCAN-D4": 10.55, "B2GP-PLYP-D3(BJ)": 10.44, "CCSD(T)": 10.5}], "agreement": {"margin": 0.05, "all methods": {"on_each_member's_sign": {"agree": 4, "disagree": 0}, "on_each_pair's_order": {"agree": 5, "disagree": 0, "too_close_to_tell": 1}}, "PBE0-D3(BJ) against ωB97M-V": {"on_each_member's_sign": {"agree": 4, "disagree": 0}, "on_each_pair's_order": {"agree": 5, "disagree": 0, "too_close_to_tell": 1}, "mean_difference": 0.0375, "mean_absolute_difference_as_percent_of_the_mean_size": 0.3, "mean_absolute_difference_in_changes_between_members_as_percent_of_their_mean_size": 8.1}, "r²SCAN-D4 against ωB97M-V": {"on_each_member's_sign": {"agree": 4, "disagree": 0}, "on_each_pair's_order": {"agree": 5, "disagree": 0, "too_close_to_tell": 1}, "mean_difference": 0.123, "mean_absolute_difference_as_percent_of_the_mean_size": 1.1, "mean_absolute_difference_in_changes_between_members_as_percent_of_their_mean_size": 9.0}, "B2GP-PLYP-D3(BJ) against ωB97M-V": {"on_each_member's_sign": {"agree": 4, "disagree": 0}, "on_each_pair's_order": {"agree": 5, "disagree": 0, "too_close_to_tell": 1}, "mean_difference": 0.0925, "mean_absolute_difference_as_percent_of_the_mean_size": 0.8, "mean_absolute_difference_in_changes_between_members_as_percent_of_their_mean_size": 1.7}, "CCSD(T) against ωB97M-V": {"on_each_member's_sign": {"agree": 4, "disagree": 0}, "on_each_pair's_order": {"agree": 5, "disagree": 0, "too_close_to_tell": 1}, "mean_difference": 0.09, "mean_absolute_difference_as_percent_of_the_mean_size": 0.8, "mean_absolute_difference_in_changes_between_members_as_percent_of_their_mean_size": 7.3}}}, {"quantity": "the threshold at 0 K of dissociative attachment, with the electron on what remains, in eV", "methods_and_checks": ["A threshold is the least energy that an electron has to bring for the parts at rest, with no barrier or resonance calculated, and a negative one means that the step gives out energy. Single points in PySCF, in a triple-zeta basis with diffuse functions (quadruple zeta for CCSD(T)), on ωB97X-D3(BJ) structures, with a shared spin–orbit shift and, unless the value is vertical, zero-point energy. A member may never have been made. Each ion has the lowest form that any start reached. Other isomers weren't searched for, and may lie lower. Thresholds of attachment aren't checked against measurements."], "members": [{"member": "e⁻ + HfCpBr → HfCp⁻ + Br (X = Cp)", "note": "The methods disagree on the spin of HfCpBr: the triplet is lower in r²SCAN-D4, by up to 0.04 eV. The relaxed HfCpBr is taken as the singlet in every method. In ωB97M-V, HfCpBr is a mixture of spins (⟨S²⟩ is 0.48, against 0.00 for a pure singlet), and no energy is corrected for that. Its own record has more doubts.", "ωB97M-V": 4.52, "PBE0-D3(BJ)": 4.33, "r²SCAN-D4": 4.39, "B2GP-PLYP-D3(BJ)": 4.59, "CCSD(T)": 4.26}, {"member": "e⁻ + HfClBr → HfCl⁻ + Br (X = Cl)", "note": "In ωB97M-V, HfClBr is a mixture of spins (⟨S²⟩ is 0.17, against 0.00 for a pure singlet), and no energy is corrected for that.", "ωB97M-V": 4.16, "PBE0-D3(BJ)": 4.08, "r²SCAN-D4": 4.14, "B2GP-PLYP-D3(BJ)": 4.24, "CCSD(T)": 4.08}, {"member": "e⁻ + HfBr2 → HfBr⁻ + Br (X = Br)", "note": "In ωB97M-V, HfBr2 is a mixture of spins (⟨S²⟩ is 0.19, against 0.00 for a pure singlet), and no energy is corrected for that.", "ωB97M-V": 3.98, "PBE0-D3(BJ)": 3.92, "r²SCAN-D4": 3.99, "B2GP-PLYP-D3(BJ)": 4.06, "CCSD(T)": 3.91}], "agreement": {"margin": 0.05, "all methods": {"on_each_member's_sign": {"agree": 3, "disagree": 0}, "on_each_pair's_order": {"agree": 3, "disagree": 0}}, "PBE0-D3(BJ) against ωB97M-V": {"on_each_member's_sign": {"agree": 3, "disagree": 0}, "on_each_pair's_order": {"agree": 3, "disagree": 0}, "mean_difference": -0.11, "mean_absolute_difference_as_percent_of_the_mean_size": 2.6, "mean_absolute_difference_in_changes_between_members_as_percent_of_their_mean_size": 24.1}, "r²SCAN-D4 against ωB97M-V": {"on_each_member's_sign": {"agree": 3, "disagree": 0}, "on_each_pair's_order": {"agree": 3, "disagree": 0}, "mean_difference": -0.0467, "mean_absolute_difference_as_percent_of_the_mean_size": 1.3, "mean_absolute_difference_in_changes_between_members_as_percent_of_their_mean_size": 25.9}, "B2GP-PLYP-D3(BJ) against ωB97M-V": {"on_each_member's_sign": {"agree": 3, "disagree": 0}, "on_each_pair's_order": {"agree": 3, "disagree": 0}, "mean_difference": 0.0767, "mean_absolute_difference_as_percent_of_the_mean_size": 1.8, "mean_absolute_difference_in_changes_between_members_as_percent_of_their_mean_size": 1.9}, "CCSD(T) against ωB97M-V": {"on_each_member's_sign": {"agree": 3, "disagree": 0}, "on_each_pair's_order": {"agree": 3, "disagree": 0}, "mean_difference": -0.137, "mean_absolute_difference_as_percent_of_the_mean_size": 3.2, "mean_absolute_difference_in_changes_between_members_as_percent_of_their_mean_size": 35.2}}}]}